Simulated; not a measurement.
{"formula": "MgTi2Co2Ir2Al", "space_group": "P-4m2", "property": "a calculation that gave no result", "of": {"calculation": "magnetocrystalline anisotropy", "settings": {"functional": "r2SCAN", "self-consistent": false}}, "method": {"name": "magnetocrystalline anisotropy, for the crystal as relaxed in r²SCAN", "program": "dft"}, "notes": ["The remaining notes are on the crystal's structure and ground state.", "r²SCAN puts the magnetic metals Cr, Fe and Co too low in energy beside many of their compounds, so one that has been made can seem unstable, most of all where that element is among its competing phases.", "r²SCAN can give a metal moments that are too large, or that the real one lacks, and can choose the wrong order."], "structure": {"cell": {"a": 4.263, "c": 6.03}, "sites": [["Mg", "1a", 0, 0, 0], ["Ti", "1b", 0.5, 0.5, 0], ["Ti", "1d", 0, 0, 0.5], ["Co", "2g", 0, 0.5, 0.2555], ["Ir", "2g", 0, 0.5, 0.7438], ["Al", "1c", 0.5, 0.5, 0.5]], "relaxed_in": "r²SCAN", "starting_structure": "a calculated one from the Open Quantum Materials Database"}, "ground_state": {"method": "r²SCAN", "program": "dft", "energy_above_hull_meV_per_atom": 17, "magnetic_order": "antiferromagnetic"}, "notes_on_the_results": {"notes": ["The anisotropy is not settled, since the spins' response to spin–orbit coupling comes out unstable. An unstable response may be the method's fault, or the calculated collinear order may be no minimum."]}, "run_times": {"this_calculation": ["r²SCAN single point with force-theorem magnetic anisotropy, stopped by an error, 3 runs (16 atoms, 216 k-points, spin-polarised): 1.8 to 4.6 min each on 16 vCPUs, summing to 8.8 min."]}}